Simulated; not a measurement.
{"formula": "Ba2Fe2OSe2F2", "space_group": "I4/mmm", "property": "lattice thermal conductivity", "of": {"temperature_K": 600}, "method": {"name": "the phonons' Boltzmann equation with three-phonon, four-phonon and isotope scattering but none by spins, and wave-like tunnelling between branches, on forces from r²SCAN", "program": "The DFT code, phono3py 4.13 and FourPhonon 1.3, with our own scripts for the force constants", "known_error": "In our tests near 300 K, some in PBEsol, crystals that were too anharmonic for this method or had imaginary modes came out at 0.3 to 4 times the measured value."}, "notes": ["Wavevectors q are in the reciprocal axes of the conventional cell.", "The remaining notes are on the crystal's structure and ground state.", "r²SCAN can choose the wrong magnetic order, or give one to a crystal that really has none.", "r²SCAN puts the magnetic metals Cr, Fe and Co too low in energy beside many of their compounds, so this crystal's energy above the hull may be too high."], "caution": "Some of these results are doubtful; see the notes after them.", "structure": {"cell": {"a": 4.175, "c": 19.726}, "sites": [["Ba", "4e", 0, 0, 0.1695], ["Fe", "4c", 0, 0.5, 0], ["O", "2a", 0, 0, 0], ["Se", "4e", 0, 0, 0.4116], ["F", "4d", 0, 0.5, 0.25]], "relaxed_in": "r²SCAN", "starting_structure": "a measured one from the Crystallography Open Database"}, "values": {"conductivity_W_per_m_K": null}, "ground_state": {"method": "r²SCAN", "program": "dft", "energy_above_hull_meV_per_atom": 31, "magnetic_order": "antiferromagnetic"}, "notes_on_the_results": {"notes": ["The conductivity isn't settled, since at 600 K the calculated widths of its phonons are on average 8.3% of their frequencies, and we trust this perturbation theory only up to 8%. Without four-phonon scattering, whose calculated rates are unsure once they are so high, the mean width would be 5.0%. The fitted force constants give no imaginary phonon.", "The solution itself came to 1.52 W/(m K), as a mean over directions. That and the figures below may be far off, and count as no values. In our tests, crystals that were too anharmonic mostly came out at 0.4 to 0.9 times their measured conductivities, but CuI at 4 times. The force constants were fitted to the forces in 22 randomly displaced supercells, with Born charges found by perturbation theory with PBEsol+U, on the crystal as relaxed in that, with a U of 3.5 eV on Fe.", "By direction, the solution came to 1.79 W/(m K) in the plane of a and b, and 0.98 along c.", "The forces are those of the antiferromagnetic state that was calculated, at 0 K. Its spins then have less symmetry than the crystal, so the fit averages the force constants over their domains, and misses the harmonic forces by 5.2%. Heat that the spins carry is left out, and so is their scattering of phonons. That scattering would lower the lattice's part, above all where the spins are disordered. In our test at 300 K, MnF₂, MnO and MnTe, and NiO and Fe₂O₃ with a U, came out at 0.7 to 1.4 times their measured conductivities, but Cr₂O₃ at 3.4 times.", "The heat capacity is 2.13 MJ/(m³ K). In displacements as large as classical thermal motion's, the cubic forces are 29% of the harmonic ones. The strongest bonds set that figure, which says little of a loosely held atom. Over all the modes, most of which carry little heat, the phonons' widths are on average 8.3% of their frequencies, and would be 5.0% without four-phonon scattering. Four-phonon collisions make 24% of the scattering of those that carry the heat.", "Half of the heat is carried by phonons below 63 cm⁻¹, and nine tenths below 201, in a spectrum that reaches 405. Half is carried by free paths of over 5.1 nm, in modes that hold 2.7% of the heat capacity. Half is carried by phonons that are faster than 2.0 km/s, and half by those that live longer than 2.6 ps. These medians follow whichever modes still carry the heat, so more scattering can raise them.", "By frequency, in steps of 25 cm⁻¹ from zero, the shares of the heat are 17, 21, 23, 15, 9, 3, 1, 1, 3 and 4%, with 3% above 250. By branch, counted from the lowest at each wavevector, the first 6 carry 16, 19, 22, 6, 8 and 4%, and the other 21 together 24%.", "These are the 8 modes with the largest shares of the heat on this mesh of 1,014 wavevectors, each with its number of equivalent wavevectors, its frequency, speed and lifetime, and their joint share: branch 3 at q = (0, 0, 1/3), ×2, 21 cm⁻¹, 3.6 km/s, 52 ps, 4.3%; branch 2 at q = (1/13, 0, 0), ×4, 18 cm⁻¹, 2.8 km/s, 30 ps, 3.4%; branch 3 at q = (1/13, 0, 0), ×4, 28 cm⁻¹, 4.5 km/s, 10 ps, 3.0%; branch 3 at q = (1/13, 0, 1/3), ×8, 37 cm⁻¹, 4.3 km/s, 5.4 ps, 2.4%; branch 2 at q = (1/13, 0, 1/3), ×8, 23 cm⁻¹, 2.6 km/s, 11 ps, 1.8%; branch 1 at q = (1/13, 0, 1/3), ×8, 17 cm⁻¹, 2.1 km/s, 18 ps, 1.8%; branch 1 at q = (1/13, 1/13, 1/3), ×8, 24 cm⁻¹, 2.3 km/s, 11 ps, 1.2%; branch 1 at q = (1/13, 0, 0), ×4, 16 cm⁻¹, 2.6 km/s, 12 ps, 1.1%. The modes nearest Γ also stand for the longer waves that the mesh misses, so their shares, and those of the lowest frequencies, depend on the mesh. The four-phonon rates are sampled at random, so the lifetime and share of a mode that is scattered mostly that way can be far off.", "It would be 34% higher without four-phonon scattering, the same with one isotope of each element, and the same by relaxation times, which treat every collision as resisting the flow. Tunnelling between modes gives 17% of it, or 0.25 W/(m K), which is left out of the shares of the heat above. Our own correction for the longest sound waves, which phono3py's mesh samples poorly, gives 8% of the conductivity. In grains of 100 nm, whose walls scatter every phonon, it is 1.35 W/(m K), or 89% as much. That includes 0.25 W/(m K) of tunnelling, which was calculated again with the walls' scattering added to the modes' widths. Of the heat in those grains, tunnelling aside, half is carried below 69 cm⁻¹ and nine tenths below 211, and the lowest three branches carry 52%. With tunnelling, the conductivity within such a grain is 1.63 W/(m K) along a, 1.63 along b and 0.79 along c. Tunnelling isn't calculated again for the mean values without four-phonon scattering and with one isotope of each element, but is held at 0.25 W/(m K).", "By the fitted force constants, the lowest optical mode at Γ is 76 cm⁻¹, moving the atoms mostly perpendicular to c, with 51% of its kinetic energy on Fe and 35% on Ba; and the lowest mode of the waves that double the cell, at the zone-boundary point q = (0, 0, 1), is 42 cm⁻¹, moving the atoms mostly perpendicular to c, with 42% of its kinetic energy on Fe, 35% on Se and 19% on Ba. A mode can be low because its atoms are heavy, so these shares needn't show which atom is held most loosely.", "At 600 K its phonons are strongly damped. Heat then also shifts their frequencies, which is left out, and can change the value by a third or more.", "A separate calculation of its harmonic spectrum, by frozen waves, found no imaginary mode at its own wavevectors.", "The remaining notes are on the crystal's structure and ground state.", "Without a U, the gap in r²SCAN of a compound with moments on an open d shell can be several times too narrow."]}, "run_times": {"this_property": ["Drawing of randomly displaced supercells: 2 s on 4 vCPUs (AMD EPYC).", "r²SCAN single point, 26 runs (spin-polarised): from 67 s (108 atoms, 4 k-points) to 7.2 min (180 atoms, 2×2×2 k-mesh) on 16 vCPUs (AMD EPYC), summing to 77 min.", "PBEsol+U single point, 3 runs (36 atoms, spin-polarised): from 16 s (18 k-points) to 25 s (75 k-points) on 16 vCPUs (AMD EPYC), summing to 59 s.", "PBEsol+U search for the lowest filling of the orbitals (36 atoms, 9 k-points, spin-polarised, light settings): 80 s on 16 vCPUs (AMD EPYC).", "PBEsol+U relaxation (36 atoms, 18 k-points, spin-polarised, 6 steps): 36 s on 16 vCPUs (AMD EPYC).", "PBEsol+U single point with band energies, 3 runs (36 atoms, 75 k-points, spin-polarised): from 59 s (bands at 35 k-points) to 79 s (bands at 61 k-points) on 16 vCPUs (AMD EPYC), summing to 3.5 min.", "PBEsol+U DFPT permittivity and Born charges with their ground state (36 atoms, 24 k-points, 192-point k-mesh for the field's response in a reduced basis, spin-polarised): 23 min on 32 vCPUs (Intel Xeon).", "phono3py and FourPhonon, phonon Boltzmann transport with three-phonon scattering and randomly sampled four-phonon processes, after a fit of force constants to given forces (9 atoms, 1,014 three-phonon q-points): 3.1 min on 16 vCPUs (Intel Xeon).", "Together these used 35 vCPU-hours."]}}